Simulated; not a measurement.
{"formula": "MgCoMn3O8", "space_group": "C2/m", "property": "phonon spectrum", "method": {"name": "harmonic phonons by finite displacements in r²SCAN+U", "program": "Our DFT code for the forces and phonopy 4.13 for the interpolation, with our own scripts for the force constants and sums", "known_error": "In our tests of r²SCAN, 11 of 136 crystals with a measured structure had an imaginary mode, and in 7 crystals whose lowest mode was at 20i to 73i cm⁻¹, VASP's lay within 9 cm⁻¹ of it."}, "notes": ["The force constants are from frozen waves at 6 distinct wavevectors, on a superlattice that is at least 11 Å across.", "The LO–TO splitting is from Born charges and ε∞ found by perturbation theory in our DFT code with PBEsol+U, on the crystal as relaxed in PBEsol+U, with a U of 3.32 eV on Co and 3.9 eV on Mn, so the longitudinal modes and the highest frequency are less sure than the rest.", "The optical frequencies at Γ are without the shift of the longitudinal modes.", "The zone's boundary is listed only where a wave doubles the cell.", "The forces are those of its calculated ferrimagnetic order at 0 K.", "The dispersion's lines are in the reciprocal axes of the conventional cell, and run from Γ up to the wave that doubles the primitive cell. A point with * is interpolated, which is least sure for the lowest branches, and can make a real mode imaginary. At ζ = 0 the longitudinal modes have their shift for that direction.", "A negative frequency is an imaginary one.", "Wavevectors q are in the reciprocal axes of the conventional cell.", "The remaining notes are on the crystal's structure and ground state.", "In our tests on oxides, the gap in r²SCAN with a U missed measured ones by 0.5 eV on average, and was about as often too wide as too narrow.", "r²SCAN+U can choose the wrong magnetic order, or give one to a crystal that really has none."], "caution": "Some of these results are doubtful; see the notes after them.", "values": {"has_imaginary_modes": true, "most_imaginary_frequency_cm-1": -155, "most_imaginary_at": "q = (1, 0, 0)", "highest_frequency_cm-1": 675, "optical_frequencies_at_gamma_cm-1": [-129, 137, 162, 179, 233, 245, 265, 291, 301, 304, 372, 375, 397, 407, 412, 444, 447, 454, 456, 461, 462, 477, 493, 495, 500, 529, 532, 542, 560, 583, 589, 592, 604, 608, 623, 628], "highest_longitudinal_frequency_at_gamma_cm-1": 656, "frequencies_at_zone_boundary_cm-1": {"q = (1, 0, 0)": [-155, 75, 159, 170, 172, 172, 196, 242, 246, 262, 264, 306, 324, 346, 346, 390, 403, 425, 427, 451, 462, 468, 485, 488, 494, 503, 506, 524, 539, 540, 541, 563, 564, 581, 591, 609, 623, 632, 643], "q = (1/2, 1/2, 0)": [-122, 92, 125, 156, 179, 188, 199, 234, 236, 277, 299, 304, 307, 325, 359, 372, 410, 430, 439, 457, 461, 469, 481, 494, 496, 512, 513, 525, 525, 544, 551, 558, 560, 575, 596, 605, 613, 662, 665], "q = (1, 0, 1/2)": [-105, 90, 163, 174, 179, 180, 196, 198, 237, 291, 302, 310, 332, 337, 340, 384, 413, 439, 441, 448, 454, 454, 482, 485, 491, 504, 504, 512, 518, 534, 547, 555, 568, 581, 593, 604, 604, 644, 675], "q = (0, 0, 1/2)": [27, 64, 71, 152, 167, 177, 223, 237, 254, 275, 277, 288, 299, 365, 388, 401, 413, 426, 431, 445, 462, 464, 465, 473, 483, 504, 505, 506, 521, 533, 553, 561, 579, 584, 601, 604, 614, 636, 656], "q = (1/2, 1/2, 1/2)": [97, 107, 151, 159, 163, 173, 200, 238, 242, 272, 299, 303, 332, 345, 364, 378, 399, 408, 440, 465, 473, 477, 478, 491, 500, 505, 516, 531, 534, 545, 547, 565, 568, 584, 597, 599, 614, 631, 633]}, "dispersion_cm-1": {"(ζ, 0, 0)": {"ζ = 0": [-129, 0, 0, 0, 140, 163, 179, 233, 245, 265, 291, 304, 310, 372, 375, 397, 407, 412, 447, 450, 454, 456, 461, 462, 477, 493, 500, 525, 529, 542, 560, 574, 589, 590, 604, 608, 623, 627, 646], "ζ = 1/2*": [-151, 67, 97, 125, 149, 168, 207, 232, 232, 276, 286, 289, 320, 356, 362, 397, 410, 431, 434, 441, 450, 462, 472, 474, 490, 500, 511, 522, 523, 536, 554, 568, 570, 587, 602, 611, 625, 634, 645], "ζ = 11/12*": [-155, 75, 157, 160, 172, 181, 196, 238, 245, 265, 266, 304, 325, 345, 347, 390, 403, 425, 427, 451, 461, 468, 485, 487, 496, 503, 506, 522, 538, 540, 543, 561, 566, 581, 591, 609, 623, 632, 643], "ζ = 1": [-155, 75, 159, 170, 172, 172, 196, 242, 246, 262, 264, 306, 324, 346, 346, 390, 403, 425, 427, 451, 462, 468, 485, 488, 494, 503, 506, 524, 539, 540, 541, 563, 564, 581, 591, 609, 623, 632, 643]}, "(0, ζ, 0)": {"ζ = 0": [-129, 0, 0, 0, 137, 162, 179, 233, 245, 266, 291, 301, 305, 375, 380, 397, 407, 412, 444, 450, 454, 461, 462, 477, 493, 495, 500, 528, 532, 543, 560, 583, 586, 592, 604, 608, 623, 628, 648], "ζ = 1/2*": [-134, 100, 127, 155, 171, 185, 216, 241, 242, 266, 280, 293, 321, 341, 342, 398, 405, 430, 440, 449, 457, 462, 488, 494, 497, 503, 523, 532, 533, 543, 546, 553, 562, 580, 599, 606, 634, 637, 662], "ζ = 1": [-155, 75, 159, 170, 172, 172, 196, 242, 246, 262, 264, 306, 324, 346, 346, 390, 403, 425, 427, 451, 462, 468, 485, 488, 494, 503, 506, 524, 539, 540, 541, 563, 564, 581, 591, 609, 623, 632, 643]}, "(0, 0, ζ)": {"ζ = 0": [-129, 0, 0, 0, 138, 163, 179, 233, 249, 265, 291, 304, 315, 372, 375, 397, 411, 412, 446, 447, 456, 461, 462, 471, 477, 493, 500, 512, 529, 541, 560, 577, 589, 591, 603, 604, 608, 623, 650], "ζ = 1/4*": [-90, 48, 62, 101, 154, 166, 227, 230, 245, 266, 288, 291, 299, 367, 383, 396, 412, 424, 442, 448, 458, 464, 464, 470, 479, 496, 504, 512, 518, 538, 556, 576, 578, 585, 600, 605, 618, 629, 653], "ζ = 1/2": [27, 64, 71, 152, 167, 177, 223, 237, 254, 275, 277, 288, 299, 365, 388, 401, 413, 426, 431, 445, 462, 464, 465, 473, 483, 504, 505, 506, 521, 533, 553, 561, 579, 584, 601, 604, 614, 636, 656]}}, "density_of_states": {"bin_width_cm-1": 40, "percent_of_modes": [0, 1, 3, 4, 6, 5, 5, 6, 5, 5, 7, 11, 12, 11, 8, 8, 3], "percent_imaginary": 2.1}, "mean_frequency_cm-1": null, "zero_point_energy_meV_per_atom": null, "vibrational_entropy_J_per_K_mol_atoms": null, "isochoric_heat_capacity_J_per_K_mol_atoms": null}, "structure": {"cell": {"a": 10.136, "b": 5.748, "c": 5.691, "beta": 122.15}, "sites": [["Mg", "2a", 0, 0, 0], ["Co", "2b", 0, 0.5, 0], ["Mn", "2d", 0, 0.5, 0.5], ["Mn", "4e", 0.25, 0.25, 0], ["O", "4i", 0.2351, 0, 0.2021], ["O", "4i", 0.2796, 0, 0.807], ["O", "8j", 0.0293, 0.2644, 0.772]], "relaxed_in": "r²SCAN+U (U = 2.3 eV on Co and 1.7 eV on Mn)", "starting_structure": "a calculated one from the Materials Project"}, "ground_state": {"method": "r²SCAN+U", "program": "our DFT code", "energy_above_hull_meV_per_atom": 126, "magnetic_order": "ferrimagnetic"}, "notes_on_the_results": {"notes": ["There are imaginary modes at 4 of the 6 wavevectors that were calculated. The lowest calculated mode is 155i cm⁻¹ at the zone-boundary point q = (1, 0, 0). It has 78% of its kinetic energy on O and 22% on Mn. O moves furthest. So the crystal would distort at 0 K, unless zero-point motion prevents it. Heat can make such a structure stable, which harmonic phonons can't show.", "The sums over the modes don't count as values, since they need every mode to be real. With every imaginary mode, which is 2.1% of all, taken as a real one of the same size, the sums over the zone give a mean frequency of 406 cm⁻¹, a zero-point energy of 75.5 meV per atom, and at 298 K an entropy of 15.2 and a heat capacity of 17.9 J/(K·mol of atoms).", "The remaining notes are on the crystal's structure and ground state.", "Another structure of this formula, one from the Materials Project in space group R-3m, lies 69 meV per atom below the crystal."]}, "run_times": {"this_property": ["Our DFT code, r²SCAN+U single point, 114 runs (spin-polarised): from 33 s (13 atoms, 384 k-points) to 3.6 min (26 atoms, 192 k-points) on 16 vCPUs, summing to 3.0 h.", "Our DFT code, PBEsol+U single point, 11 runs (13 atoms, spin-polarised): from 8 s (48 k-points, light settings) to 16 s (4×4×4 k-mesh) on 4 vCPUs (Intel Xeon), summing to 2.4 min.", "Our DFT code, PBEsol+U single point, 2 runs (13 atoms, spin-polarised): 11 s (384 k-points) and 12 s (294 k-points) on 16 vCPUs (AMD EPYC).", "Our DFT code, PBEsol+U search for the lowest filling of the orbitals, 2 runs (13 atoms, spin-polarised, light settings): 12 s (24 k-points) and 1.8 min (16 k-points) on 4 vCPUs (Intel Xeon).", "Our DFT code, PBEsol+U relaxation (13 atoms, 5×5×5 k-mesh, spin-polarised, 7 steps): 17 s on 16 vCPUs (AMD EPYC).", "Our DFT code, PBEsol+U single point with band energies, 2 runs (13 atoms, 294 k-points, spin-polarised): 11 s (bands at 5 k-points) and 22 s (bands at 245 k-points) on 16 vCPUs (AMD EPYC).", "Our DFT code, PBEsol+U DFPT permittivity and Born charges with their ground state (13 atoms, 294 k-points, further k-points of its own for the field's response, spin-polarised): 3.2 min on 16 vCPUs (Intel Xeon).", "phonopy, phonon spectrum and thermal properties from given force constants (13 atoms): 7 s on 4 vCPUs (AMD EPYC).", "phonopy, phonon density of states from given force constants (13 atoms): 3 s on 4 vCPUs (AMD EPYC).", "phonopy, phonon dispersion from given force constants (13 atoms): 2 s on 4 vCPUs (AMD EPYC).", "Together these used 49 vCPU-hours."]}}